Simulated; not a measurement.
{"step": "SiClI* → SiCl* + I*", "face": "MnP-type RhSi(011)", "about": "Part of a network of reactions for the thermal atomic layer deposition of RhSi on itself. The slab was cut from the crystal at rev-vdW-DF2's lattice (a = 5.570, b = 3.107, c = 6.393 Å), and is 7.0 Å thick, with its lowest 50% of atoms held and Si outermost. In rev-vdW-DF2 it had the lowest surface energy of 38 endings of 9 low-index faces that aren't polar, each in its smallest cell, at chemical potentials midway between those of the film's equilibria with its two neighbouring solids. In rev-vdW-DF2's tests of this slab with Cl, CO and an adatom, a finer k-mesh than the energies' moved an energy of adsorption by up to 0.02 eV (1.2%), and more held layers by 0.05 eV (3.8%), where the percentages are of those energies' mean size. The film is taken to be this form of the crystal, though it may grow in another, or be amorphous.", "method": "Plane-wave PAW DFT in our DFT code. rev-vdW-DF2 made the structures and vibrations, from starts that learned potentials proposed, and r²SCAN+rVV10, optB88-vdW and RPBE are single points on those structures. optB88-vdW is close kin to rev-vdW-DF2, so their agreement shows little, and RPBE has no dispersion, so it binds large fragments too weakly. A star marks what is adsorbed. Each fragment is alone in its cell on a clean face, where a film that grows is crowded and rough. Energies are electronic, with no zero-point energy unless they say so. The slab is Rh48Si48, with its lowest 48 atoms held, in a cell of 1.58 nm² by 22.5 Å, with a dipole correction. Its k-mesh is 2×2 shifted for structures and 2×2 shifted for energies, which are extrapolated from a Gaussian smearing of 0.2 eV. Each energy had a search for lower electronic states. rev-vdW-DF2's also tested for a magnet, and the other methods have spin only where it found one. Wavenumbers are with the slab held still, so by the reduced mass the stretch of a bond to one of its atoms is too low, by up to about half where that atom is much the lighter. Reactants and products are each at their lowest found, and apart, from runs that aren't among those timed here. Atoms count as bonded within 1.22 times the sum of their covalent radii plus 0.1 Å, and hollows of different stacking aren't told apart.", "search": "The learned potential PET-MAD began 18 scans and 40 guesses with the bonds half made, and refined the lowest, which it also tried at 24 other places. Another learned potential climbed from 32 copies of the lowest tops. DFT tried 4 of the lowest paths, and a lower one may exist. Moves between sites and conformers are taken to be faster than the step. One calculator jumped between all these structures, which is the likely cause of any warning on its trajectory's energy.", "known_errors": ["Against 15 barriers of small molecules on Ru, Rh, Ir and NiAl, derived from measurements (three are those of functionals that match molecular beams, one of them RPBE), the mean absolute error was 0.41 eV (46% of the mean size) in rev-vdW-DF2, 0.50 (55%) in r²SCAN+rVV10, 0.35 (39%) in optB88-vdW and 0.16 (18%) in RPBE. On average rev-vdW-DF2 put the 7 from the gas 0.56 eV (77%) too low, the 5 splittings on the surface 0.29 eV (31%) too low and the 3 recombinations 0.28 eV (22%) too high. In rev-vdW-DF2, 29 differences between them of over 0.2 eV (0.87 on average) were 58% off, and 86% had the right sign. So rev-vdW-DF2 missed our pass mark (0.2 eV and 25%, with differences under 50% off and 85% right in sign). RPBE met it. Trends between faces are barely tested. No measured case had a halogen, a precursor or a large ligand, or was on Mo or a silicide.", "A random 162 steps were searched again on PET-MAD alone, about three times as hard and from another seed. In rev-vdW-DF2 its top was over 0.1 eV lower (about 14% of a typical barrier) in 24, and that much higher in 11. Only 10 of the lower ones were converged saddles that lead to the products, and those were at most 0.5 eV lower.", "As a test of the program alone, VASP made r²SCAN+rVV10 single points on the same structures for 1099 steps of smaller fragments without spin. Its barriers differed from our DFT code's by a mean 0.004 eV (0.6% of their mean size), and by at most 0.03."], "outcome": "The top is a saddle that was converged on DFT's forces, with a negative curvature along its mode. DFT relaxations from its two sides gave the structures before and after it. Those could stop at 0.05 eV/Å, so either may be a shelf and no true minimum.", "top_above_the_reactants_eV": {"rev-vdW-DF2": 0.36, "r²SCAN+rVV10": 0.36, "optB88-vdW": 0.36, "RPBE": 0.29, "range": "0.07 eV, 20% of their mean size (0.00 eV without RPBE)"}, "reaction_energy_eV": {"rev-vdW-DF2": 0.02, "r²SCAN+rVV10": 0.09, "optB88-vdW": 0.05, "RPBE": 0.0, "range": "0.09 eV, of values near zero (0.07 eV without RPBE)", "signs": "too near zero to tell"}, "rates": {"about": "By transition-state theory, at kT/h over the highest in free energy of the top and the two sides, with no tunnelling, diffusion or count of equivalent paths. Where two fragments meet, a constant is per site, and is to be multiplied by both coverages. The adsorbate's atoms vibrate harmonically on a rigid slab, with imaginary modes and those under 50 cm⁻¹ raised to that, which understates the entropy of what is loosely bound.", "°C": [200, 300, 400], "forward": {"rev-vdW-DF2_zero_point_change_to_the_top_eV": -0.01, "rev-vdW-DF2_prefactor_over_the_top_at_300_°C_per_s": "5.8e+12", "log10_rate_constant_per_s": {"rev-vdW-DF2": [9.1, 9.7, 10.2], "r²SCAN+rVV10": [9.0, 9.7, 10.1], "optB88-vdW": [9.1, 9.7, 10.2], "RPBE": [9.8, 10.3, 10.7], "range": [0.8, 0.6, 0.6], "range_without_RPBE": [0.1, 0.0, 0.1]}}, "backward": {"rev-vdW-DF2_zero_point_change_to_the_top_eV": 0.0, "rev-vdW-DF2_prefactor_over_the_top_at_300_°C_per_s": "2.9e+12", "log10_rate_constant_per_s": {"rev-vdW-DF2": [8.9, 9.5, 10.0], "r²SCAN+rVV10": [9.5, 10.1, 10.4], "optB88-vdW": [9.2, 9.8, 10.2], "RPBE": [9.4, 10.0, 10.3], "range": [0.6, 0.6, 0.4], "range_without_RPBE": [0.6, 0.6, 0.4]}}}, "in_rev-vdW-DF2": {"apart": {"SiClI*": "Si to 2 Rh; I to 1 Si", "I*": "I to 2 Rh and 1 Si", "SiCl*": "Si to 3 Rh and 2 Si"}, "along_the_path": {"before": {"eV_against_the_top_on_the_structures_mesh": -0.35, "parting_Si2–I3_Å": 2.68, "bonded": "Si to 2 Rh; I to 1 Si"}, "top": {"eV_against_the_top_on_the_structures_mesh": 0.0, "parting_Si2–I3_Å": 3.65, "bonded": "Si to 2 Rh and 1 Si; I to 1 Si"}, "after": {"eV_against_the_top_on_the_structures_mesh": -0.37, "parting_Si2–I3_Å": 4.51, "bonded": "Si to 3 Rh and 2 Si; I to 1 Si"}}, "at_the_top": {"bonds_to_the_slab_Å": {"Si2–Rh(s)": [2.25, 2.31], "Si2–Si(s)": [2.79], "I3–Si(s)": [2.53]}, "own_bonds_Å": {"Cl1–Si2": 2.06}, "bader_charge_e": 0.16, "bader_charges_e": {"Cl1": -0.72, "Si2": 1.34, "I3": -0.46}, "work_function_eV": {"clean": 4.84, "with_it": 4.93}, "d_band_centre_of_the_bonded_atoms_when_clean_eV": -2.06, "largest_move_of_a_slab_atom_Å": 0.24, "wavenumbers_cm-1": "133i 24 34 54 67 130 202 259 574", "structure_Å": "Cl1 0.00 0.00 2.90; Si2 -0.53 -0.75 1.06; I3 -3.54 -2.00 2.71; Si(s) 0.39 -0.02 -1.47; Rh(s) -1.90 -0.41 -0.69; Rh(s) 0.11 -2.38 -0.45; Si(s) -3.89 -1.63 0.23"}}, "run_times": ["a search for a fragment's poses with the learned potential PET-MAD (99 atoms): 592 s on 16 vCPUs (Intel Xeon).", "a search for a step's saddles with the learned potential PET-MAD (99 atoms): 701 s on 16 vCPUs (Intel Xeon).", "rev-vdW-DF2 search for a saddle and its ends in our DFT code, with the learned potential PET-MAD choosing the steps, 2 runs (99 atoms): 368 to 909 s each on 16 vCPUs (AMD EPYC).", "rev-vdW-DF2 relaxation of a slab in our DFT code (96 atoms): 34 s on 16 vCPUs (AMD EPYC).", "rev-vdW-DF2 single point on a slab in our DFT code, with a search for lower electronic states, 3 runs (96 to 99 atoms): 20 to 1,255 s each on 16 vCPUs (AMD EPYC, Intel Xeon).", "r²SCAN+rVV10 single point on a slab in our DFT code, with a search for lower electronic states, 2 runs (96 to 99 atoms): 98 to 147 s each on 16 vCPUs (AMD EPYC).", "optB88-vdW single point on a slab in our DFT code, with a search for lower electronic states, 2 runs (96 to 99 atoms): 34 to 54 s each on 16 vCPUs (AMD EPYC).", "RPBE single point on a slab in our DFT code, with a search for lower electronic states, 2 runs (96 to 99 atoms): 19 to 121 s each on 16 vCPUs (AMD EPYC, Intel Xeon).", "searches for saddles and their ends with a learned potential, and not DFT (99 atoms): 6 s on one shared H100.", "rev-vdW-DF2 force constants of an adsorbate by finite differences in our DFT code (99 atoms): 288 s on 16 vCPUs (AMD EPYC)."]}